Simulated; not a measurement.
{"formula": "BaRhGa4", "space_group": "Pmma", "property": "Bader charges", "method": {"name": "r²SCAN, with Bader's analysis of the density", "program": "our DFT code", "known_error": "In our tests on over 100 crystals, our DFT code's and VASP's mean charges of an element differed by 0.01 e in the median, and by about 0.3 e at most, in perchlorates, where our DFT code's match a calculation with all the electrons."}, "notes": ["Sites are numbered by element in the order of the structure's list, and are given only where an element's atoms differ by 0.05 e or more.", "A Bader charge is not an oxidation state: in a salt it's usually smaller, and in an alloy it also counts how the atoms share the space.", "Our own script averages the atoms' charges, and gives any maximum of the density on a bond between two like atoms of a non-metal or metalloid to those atoms.", "Electrons between the atoms, as in an electride, count as an atom's unless the density has a maximum there."], "values": {"mean_charges_e": {"Ba": 1.21, "Rh": -1.09, "Ga": -0.03}, "charges_of_unlike_sites_e": {"Ga1": 0.28, "Ga2": -0.09, "Ga3": -0.15}, "mean_basin_volumes_Å3": {"Ba": 27.4, "Rh": 20.7, "Ga": 19.7}}, "structure": {"cell": {"a": 7.894, "b": 4.146, "c": 7.755}, "sites": [["Ba", "2e", 0.25, 0, 0.3984], ["Rh", "2e", 0.25, 0, 0.8329], ["Ga", "2a", 0, 0, 0], ["Ga", "2f", 0.25, 0.5, 0.0609], ["Ga", "4j", 0.0683, 0.5, 0.742]], "relaxed_in": "r²SCAN", "starting_structure": "a calculated one from the Alexandria database"}, "ground_state": {"method": "r²SCAN", "program": "our DFT code", "energy_above_hull_meV_per_atom": 56, "magnetic_order": "none"}, "run_times": {"this_property": ["Our DFT code, r²SCAN single point with Bader charges (12 atoms, 350 k-points): 19 s on 16 vCPUs (AMD EPYC)."]}}